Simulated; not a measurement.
{"formula": "Ag2MnSiSe4", "space_group": "I-42m", "property": "magnetic ground state among collinear orders", "method": {"name": "r²SCAN+rVV10", "program": "dft", "known_error": "On insulators without a U in our tests, it told rightly whether a magnet has a net moment or is an antiferromagnet in 124 of 135, missed measured ordered moments by 0.4 μB on average, and gave an order to 9 of 22 that really have none. Its competing phases and elements may have used any of our builds. Put on one zero, their energies agreed within 0.13 meV per atom in nine of ten, but about one magnetic run in fifty ended in another state."}, "notes": ["The moments are spins alone, and a site's is that within a sphere whose radius is about 0.4 of its atom's shortest bond.", "Without a U, the gap in r²SCAN+rVV10 of a compound with moments on an open d shell can be several times too narrow."], "caution": "Some of these results are doubtful; see the notes after them.", "values": {"magnetic_order": "antiferromagnetic", "kind_of_order_is_decided_in_this_method": true, "net_moment_μB_per_formula_unit": 0.0, "site_moments_μB": {"Mn": [4.3, -4.3]}, "list_of_orders": [{"order": "the ground state's order (spins opposed in half of the Mn–Mn pairs at 5.69 Å and half at 7.26 Å)", "energy_meV_per_magnetic_atom": -8.0}, {"order": "spins opposed in all of the Mn–Mn pairs at 5.69 Å and half at 7.26 Å", "energy_meV_per_magnetic_atom": -3.0}, {"order": "spins opposed in none of the Mn–Mn pairs at 5.69 Å and all at 7.26 Å", "energy_meV_per_magnetic_atom": -0.5}, {"order": "parallel spins", "energy_meV_per_magnetic_atom": 0}]}, "structure": {"cell": {"a": 5.687, "c": 12.095}, "sites": [["Ag", "4d", 0, 0.5, 0.25], ["Mn", "2a", 0, 0, 0], ["Si", "2b", 0, 0, 0.5], ["Se", "8i", 0.2301, 0.2301, 0.3887]], "relaxed_in": "r²SCAN+rVV10", "starting_structure": "a calculated one from the Alexandria database"}, "ground_state": {"method": "r²SCAN+rVV10", "program": "dft", "energy_above_hull_meV_per_atom": 43}, "notes_on_the_results": {"notes": ["By their coarse meshes of k-points, the list's energies can be several meV off.", "Another structure of this formula, one from the Materials Project in space group Pmn2_1, lies 17 meV per atom below the crystal.", "Spins are opposed in half of the Mn–Mn pairs at 5.69 Å and in half at 7.26 Å. The spins form alternating (101) layers, 5.1 Å apart.", "This is the lowest state found from four collinear starts. The list's distances and energies, per Mn, are from rougher runs with fewer k-points, on the structure relaxed from parallel spins. With the full k-points, and relaxed only where that promised a gain, this state lies 7.4 meV per Mn below parallel spins. Relaxing this order promised next to no gain, so its structure is the one to which the parallel start relaxed."]}}